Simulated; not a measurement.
{"formula": "HgIn2Te4", "space_group": "I-4", "property": "an insulator's gap by GW with its levels iterated, and r²SCAN's screening held", "method": {"name": "evGW₀, starting from the crystal as relaxed in r²SCAN+rVV10", "program": "VASP 6.6.1; our DFT code", "as_run": ["evGW₀, by VASP on top of our DFT code's G₀W₀, on the structure that r²SCAN+rVV10 relaxed in our DFT code, without spin–orbit coupling or phonons. The levels in G are iterated, while the orbitals and the screening stay r²SCAN's."], "by_quantity": ["band gap, least direct gap: evGW₀"], "in_general": "The quasiparticle levels are put back into the Green's function until they reproduce themselves, while the orbitals and the screening stay r²SCAN's. That suits s and p semiconductors, and fails where r²SCAN's bands are poor. Spin–orbit coupling and phonons are left out. On nine simple solids it missed measured gaps, with phonons' effect removed, by 0.1 eV on average and 0.4 at worst. Our DFT code calculates the first step and VASP the further cycles. Our own scripts extrapolate the first step in plane waves and k-points, add the cycles' change, and interpolate onto denser bands.", "caveats": ["Two orderings of Hg and In have been reported. This is the one in I-4, and the one in I-42m is calculated apart."]}, "notes": ["evGW₀, by VASP on top of our DFT code's G₀W₀, on the structure that r²SCAN+rVV10 relaxed in our DFT code, without spin–orbit coupling or phonons. The levels in G are iterated, while the orbitals and the screening stay r²SCAN's."], "structure": {"cell": {"a": 6.284, "c": 12.457}, "sites": [["Hg", "2a", 0, 0, 0], ["In", "2b", 0, 0, 0.5], ["In", "2c", 0, 0.5, 0.25], ["Te", "8g", 0.2221, 0.2732, 0.6383]], "relaxed_in": "r²SCAN+rVV10", "starting_structure": "a measured one from the Crystallography Open Database"}, "values": {"band_gap_by_evGW₀_in_eV": 1.52, "least_direct_gap_by_evGW₀_in_eV": 1.52}, "notes_on_the_results": {"notes": ["Band gap by evGW₀: 1.52 eV, direct, at Γ.", "Between the two edge states r²SCAN gives a gap of 0.99 eV, one step of GW from it gives 1.45 and evGW₀ gives 1.52.", "One step keeps only the share Z of the correction, 0.76 at the top and 0.78 at the bottom, and iterating the levels restores part of the rest.", "Convergence: the first step is our DFT code's, extrapolated in its k-mesh and basis, with a remainder that is fitted to higher cutoffs in small cells. What the cycles add to it is VASP's, on 16 k-points with the screening cut off at 100 eV. The numerical error is about ±0.08 eV, its largest part from the first step's extrapolations.", "Spin–orbit coupling narrows r²SCAN's gap by 0.27 eV, which isn't included."], "on_the_method": {"caveats": ["The numerical error is about ±0.08 eV, its largest part from the first step's extrapolations."], "uncertainty_of_the_calculation": {"band gap": "0.08 eV"}}}, "run_times": {"this_calculation": ["Our DFT code, G₀W₀@r²SCAN quasiparticle energies with their ground state, 3 runs (7 atoms): from 22 s (32 k-points, 614 bands, 100 eV screening cutoff) to 35 s (4 k-points, 2,405 bands, 260 eV screening cutoff) on 16 vCPUs, summing to 91 s.", "Our DFT code, G₀W₀@r²SCAN quasiparticle energies with their ground state, 3 runs (7 atoms, 4 k-points): from 22 s (614 bands, 100 eV screening cutoff) to 69 s (1,247 bands, 165 eV screening cutoff) on 4 vCPUs (AMD EPYC), summing to 2.1 min.", "Our DFT code, r²SCAN+rVV10 single point with band energies (7 atoms, 5×5×5 k-mesh, bands at 9 k-points): 22 s on 4 vCPUs (AMD EPYC).", "Our DFT code, r²SCAN single point, 2 runs (7 atoms): 13 s (36 k-points) and 23 s (144 k-points) on 4 vCPUs (AMD EPYC).", "Our DFT code, r²SCAN single point with band energies, 2 runs (7 atoms, 5×5×5 k-mesh): 10 s (bands at 3 k-points) and 47 s (bands at 80 k-points) on 4 vCPUs (AMD EPYC).", "Our DFT code, r²SCAN+SOC single point with band energies (7 atoms, 75 k-points, with a search for the band edges over many further k-points): 21 s on 16 vCPUs (AMD EPYC)."]}}